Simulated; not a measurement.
{"formula": "KNa2Ag3Cl6", "space_group": "C2/m", "property": "refractive index and optical absorption", "method": {"name": "r²SCAN+rVV10 by independent particles, moved to HSE06's gap, without excitons, local fields, phonons or spin–orbit coupling", "program": "dft", "known_error": "In our tests on 54 crystals with direct gaps over 1.2 eV, it missed the refractive index measured below the gap by 3% on average, while Abbe numbers were about a quarter too high, and absorption near the edge was often only half the measured."}, "notes": ["The onsets share the error of HSE06's gap. In our tests on 80 compounds of Cu or Ag, HSE06 missed the measured gap by 0.35 eV on average, and was usually too narrow.", "The remaining notes are on the crystal's structure and ground state.", "r²SCAN+rVV10 puts Cu's and Ag's filled d levels too high, so such a compound's gap is typically 1 to 2 eV too narrow, and can close."], "values": {"refractive_index_at_long_wavelengths": 1.79, "electronic_permittivity": 3.21, "refractive_index_at_589_nm": 1.82, "refractive_index_at_589_nm_by_polarisation": {"at 32° from c": 1.81, "along b": 1.82, "at 44° from a": 1.83}, "birefringence_at_long_wavelengths": 0.023, "birefringence_at_589_nm": 0.025, "abbe_number": 39, "onset_of_direct_absorption_at_1_per_μm_eV": 4.8, "onset_above_band_gap_eV": 0.86, "onset_of_direct_absorption_at_10_per_μm_eV": 5.9, "direct_absorption_at_589_nm_per_μm": 0, "efficiency_of_an_ideal_solar_cell_0.5_μm_thick_by_direct_absorption_percent": 0.0}, "structure": {"cell": {"a": 17.179, "b": 4.028, "c": 7.961, "beta": 101.62}, "sites": [["K", "2a", 0, 0, 0], ["Na", "4i", 0.3309, 0, 0.6605], ["Ag", "2c", 0, 0, 0.5], ["Ag", "4i", 0.3361, 0, 0.1686], ["Cl", "4i", 0.1665, 0, 0.5842], ["Cl", "4i", 0.1761, 0, 0.0902], ["Cl", "4i", 0.4984, 0, 0.2721]], "relaxed_in": "r²SCAN+rVV10", "starting_structure": "a calculated one from the Alexandria database"}, "ground_state": {"method": "r²SCAN+rVV10", "program": "dft", "energy_above_hull_meV_per_atom": 30, "magnetic_order": "none"}, "notes_on_the_results": {"notes": ["Every transition is moved up by 1.05 eV, which makes the least direct gap 4.08 eV, as in HSE06. The band gap in HSE06 is 3.94 eV, and without phonons nothing is absorbed between the two.", "The transition across r²SCAN+rVV10's least direct gap, at Γ, is forbidden or nearly so: its Kane energy 2|p|²/m is under 0.01 eV. The first transition at that point whose mean Kane energy is 1 eV or more lies 1.56 eV higher.", "Direct absorption that is under 1 per μm, but can still matter in a thick piece, begins at the least direct gap of 4.08 eV.", "The polarisations' onsets lie close together: their spread, from where one reaches 1 per μm to where all do, is 0.08 eV.", "Up to 11 eV, the mean ε₂, smoothed by 0.1 eV, has peaks of 3.5 at 7.7 eV and 4.1 at 8.8 eV."]}, "run_times": {"this_property": ["HSE06 single point with band energies (12 atoms, 36 k-points, bands at 4 k-points): 24 s on 16 vCPUs (Intel Xeon).", "r²SCAN+rVV10 single point with independent-particle optics (12 atoms, 80 k-points, 114 bands, k·p interpolation between the k-points): 89 s on 4 vCPUs (Intel Xeon).", "r²SCAN+rVV10 single point with independent-particle optics (12 atoms, 80 k-points, 1 k-point for the optics, 24 empty bands): 55 s on 4 vCPUs (Intel Xeon).", "Together these used 16 vCPU-minutes."]}}